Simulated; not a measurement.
{"formula": "CrVS4", "space_group": "C2", "property": "electric field gradients and quadrupole couplings", "method": {"name": "r²SCAN+rVV10", "program": "dft", "known_error": "In our tests on 74 crystals, none a known magnet or with a U, 83 quadrupole couplings lay typically 10% from the measured ones, but small ones can be far off, and in four salts with nearly degenerate d orbitals Fe's Mössbauer splittings were mostly 1.6 to 3 times too large."}, "notes": ["The gradients are for atoms at rest. Vzz is the tensor's principal value of largest size. A coupling is the size of eQVzz/h, for the isotope's tabulated quadrupole moment Q (Stone, IAEA, INDC(NDS)-0833, 2021). A site's number counts its element's sites in the structure's order.", "The gradients are those of the magnetic state, whose order, uneven filling of the orbitals or slight distortion can give a site a gradient or an asymmetry that the structure's symmetry forbids. Where it makes a site's atoms differ, the largest is given. An NQR line leaves out the hyperfine field of that order, which would split it.", "The remaining notes are on the crystal's structure and ground state.", "r²SCAN+rVV10 can choose the wrong magnetic order, or give one to a crystal that really has none."], "caution": "The crystal's structure or ground state is in some doubt; see the notes after the results.", "values": {"sites": {"Cr": {"Vzz_1e21_V_per_m2": 2.67, "asymmetry": 0.36, "isotope": "53Cr", "quadrupole_coupling_size_MHz": 9.67, "highest_NQR_line_MHz": 4.93}, "V": {"Vzz_1e21_V_per_m2": -3.45, "asymmetry": 0.67, "Vzz_axis": "at 69° to its shortest bond (to S)", "isotope": "51V", "quadrupole_coupling_size_MHz": 4.34, "highest_NQR_line_MHz": 0.886}, "S1": {"Vzz_1e21_V_per_m2": 3.77, "asymmetry": 0.72, "isotope": "33S", "quadrupole_coupling_size_MHz": 6.32, "highest_NQR_line_MHz": 3.42}, "S2": {"Vzz_1e21_V_per_m2": -4.98, "asymmetry": 0.53, "isotope": "33S", "quadrupole_coupling_size_MHz": 8.36, "highest_NQR_line_MHz": 4.37}}}, "structure": {"cell": {"a": 11.877, "b": 3.343, "c": 5.675, "beta": 99.74}, "sites": [["Cr", "2a", 0, 0, 0], ["V", "2b", 0, 0.3909, 0.5], ["S", "4c", 0.1152, 0.4951, 0.8668], ["S", "4c", 0.1217, 0.9711, 0.3765]], "relaxed_in": "r²SCAN+rVV10", "starting_structure": "a calculated one from the Alexandria database"}, "ground_state": {"method": "r²SCAN+rVV10", "program": "dft", "energy_above_hull_meV_per_atom": 70, "magnetic_order": "ferromagnetic", "kind_of_order_is_decided_in_this_method": false}, "notes_on_the_results": {"notes": ["By Löwdin's projections, V's d orbitals hold 3.68 electrons, and dxy + dx²−y² − (dxz + dyz)/2 − dz² is −0.05, with z along the axis of Vzz. These counts move charge from anions to cations, so they compare only between sites with like neighbours, and to about 0.03 electron. A positive imbalance makes Vzz more positive, but uneven p orbitals, which aren't counted, often outweigh it.", "The remaining notes are on the crystal's structure and ground state.", "The crystal's relaxation began in space group C2/m with 6 atoms in the primitive cell, and didn't keep that symmetry.", "The magnetic order is undecided, since an order that lay near or below parallel spins in rougher runs has no final run on this structure.", "Calculated moments can open a gap as narrow as this crystal's in one that is really a metal, as r²SCAN's do in TaSe₂, though a real gap may also be wider."]}, "run_times": {"this_property": ["r²SCAN+rVV10 single point with electric field gradients (12 atoms, 200 k-points, spin-polarised): 68 s on 16 vCPUs (AMD EPYC).", "r²SCAN+rVV10 single point (12 atoms, 200 k-points, spin-polarised): 69 s on 16 vCPUs (AMD EPYC).", "Together these used 37 vCPU-minutes."]}}